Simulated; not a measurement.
{"formula": "Pb2CdO2Cl2", "space_group": "C2/m", "property": "dielectric response", "method": {"name": "r²SCAN perturbation theory for the field, and r²SCAN+rVV10 finite displacements for the vibrations, at 0 K", "program": "dft", "known_error": "In our tests of r²SCAN on salts of Pb or Bi, without spin–orbit coupling, the static permittivity was typically 17% from the measured one and up to 68% (12 crystals), and no electronic permittivity under 10 was compared with a measurement."}, "notes": ["The indices and the reflectance, at normal incidence, hold well below the gap and above the vibrations, and the polarisability is by Clausius and Mossotti's relation. A single permittivity is a mean over directions, and the single index and the reflectance follow from the mean electronic permittivity. The principal indices are listed lowest first, and the birefringence is their spread.", "Tensors have x along a and y in the plane of a and b, and a Born tensor is that of the atom at its site's listed position, with a row for each direction of the field.", "The listed frequencies are harmonic, at Γ and transverse, with each degenerate set given once. Stability away from Γ wasn't calculated.", "The remaining notes are on the crystal's structure and ground state.", "The gap in r²SCAN+rVV10 is typically 20 to 30% too narrow, by our tests.", "With spin–orbit coupling a gap in r²SCAN+rVV10 is usually too narrow, so it needn't be nearer the real one than the gap without."], "values": {"static_permittivity": 15.1, "electronic_permittivity": 4.51, "ionic_permittivity": 10.6, "refractive_index": 2.12, "principal_refractive_indices": [2.081, 2.105, 2.183], "birefringence": 0.101, "reflectance_below_the_gap": 0.129, "electronic_polarisability_Å3_per_formula_unit": 19.3, "static_permittivity_tensor": [[18.7, 0, -0.8], [0, 17.1, 0], [-0.8, 0, 9.33]], "electronic_permittivity_tensor": [[4.4, 0, -0.05], [0, 4.76, 0], [-0.05, 0, 4.36]], "born_charges_e": [{"site": "Pb", "mean": 2.86, "tensor": [[2.32, 0, -0.22], [0, 3.44, 0], [-0.28, 0, 2.81]]}, {"site": "Cd", "mean": 2.42, "tensor": [[2.86, 0, -0.04], [0, 2.35, 0], [-0.03, 0, 2.04]]}, {"site": "O", "mean": -2.43, "tensor": [[-2.01, 0, 0.04], [0, -2.99, 0], [0.13, 0, -2.28]]}, {"site": "Cl", "mean": -1.64, "tensor": [[-1.74, 0, 0.2], [0, -1.63, 0], [0.16, 0, -1.56]]}], "infrared_active_frequencies_cm-1": [59, 75, 80, 137, 165, 168, 287, 394, 478], "permittivity_that_each_adds": [0.28, 3.8, 0.95, 2.53, 0.76, 0.19, 1.31, 0.47, 0.27], "other_optical_frequencies_cm-1": [60, 67, 87, 131, 136, 161, 342, 353, 475], "highest_polar_longitudinal_frequency_cm-1": 522}, "structure": {"cell": {"a": 12.288, "b": 3.807, "c": 7.677, "beta": 123.52}, "sites": [["Pb", "4i", 0.183, 0, 0.7587], ["Cd", "2a", 0, 0, 0], ["O", "4i", 0.1947, 0, 0.0688], ["Cl", "4i", 0.432, 0, 0.7014]], "relaxed_in": "r²SCAN+rVV10", "starting_structure": "a calculated one from the Materials Project"}, "ground_state": {"method": "r²SCAN+rVV10", "program": "dft", "energy_above_hull_meV_per_atom": 0, "magnetic_order": "none"}, "notes_on_the_results": {"notes": ["Light that passes straight through the layers has indices of 2.098 and 2.183, which differ by 0.084.", "For a field straight across the layers the static permittivity is 9.33. Of the 10.6 that the ions add to the mean permittivity, 3.80 comes from the vibration at 75 cm⁻¹ (kinetic energy 78% Cl and 15% Pb), 2.53 from that at 137 cm⁻¹ (73% Cl and 22% Cd) and 1.31 from that at 287 cm⁻¹ (92% O). The lowest vibration that adds 0.1 or more is at 59 cm⁻¹ (61% Cd, 28% Pb and 11% Cl), and adds 0.28. The polar vibrations' mean frequency, weighted by what each adds and taken over inverse squares, is 99 cm⁻¹.", "The lowest optical vibration's kinetic energy is 61% Cd, 28% Pb and 11% Cl, and the highest one's 90% O.", "The structure's symmetry forbids piezoelectricity."]}, "run_times": {"this_property": ["r²SCAN+rVV10 finite-difference Γ-point phonons with their ground state (7 atoms, 108 k-points): 35 s on 16 vCPUs (AMD EPYC).", "r²SCAN DFPT permittivity and Born charges with their ground state (7 atoms, 108 k-points, further k-points of its own for the field's response): 12 s on 16 vCPUs (AMD EPYC).", "Together these used 13 vCPU-minutes."]}}